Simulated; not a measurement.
{"formula": "NaBiSnCl6", "space_group": "P-31c", "property": "orbital make-up of the electronic states", "method": {"name": "r²SCAN+rVV10, with Löwdin's projections of the states", "program": "our DFT code", "known_error": "In our tests on 61 crystals, our DFT code and VASP agreed within 0.05 eV on a centre and 1 point on a share nine times in ten, but another choice of orbitals often changes a share by 10 to 60% of itself, and typically moves a centre by 0.1 eV, or by 0.3 for an early metal's d and 0.7 for a metal's p."}, "notes": ["Our DFT code projects the states on free atoms' orbitals, made orthogonal by Löwdin's method, and our own script averages over energy, so counts and shares are approximate.", "A shell's centre is the mean energy of the middle 80% of its filled states, over all its element's atoms, and its marks are the means around their 10% and 90% points. Its count includes its share of the bonds, so a formally empty shell has one too.", "Energies are from the valence-band top, and states are counted down to −17 eV. A shell may have gaps between its marks, so its centre is a mean and needn't be a level. Weight in a distant band can pull a mark far out, and the centre too.", "The shares of the highest filled and the lowest empty state are means over any states that are degenerate with them. Those within 0.3 eV can differ, since a flatter band nearby can outweigh that state.", "The rest of the states lies in shells that aren't named, such as most elements' outer s, or in no orbital, as between the atoms. Most metals' empty p shells aren't projected on, so their neighbours' counts and shares take in part of that weight.", "These states are calculated without spin–orbit coupling, which would split Bi 6p and Sn 5p.", "The remaining notes are on the crystal's structure and ground state.", "Without spin–orbit coupling, the gap in r²SCAN+rVV10 of a compound of Pb, Bi or Po can be far wider than the real one, as it is in PbTe and Bi₂Te₃.", "With spin–orbit coupling a gap in r²SCAN+rVV10 is usually too narrow, so it needn't be nearer the real one than the gap without."], "values": {"filled_shells": {"Bi 6s": {"electrons_per_atom": 2.0, "centre_eV": -9.86, "lower_mark_eV": -13.8, "upper_mark_eV": -2.5}, "Bi 6p": {"electrons_per_atom": 1.8, "centre_eV": null, "lower_mark_eV": null, "upper_mark_eV": -3.2}, "Sn 5s": {"electrons_per_atom": 1.9, "centre_eV": -4.77, "lower_mark_eV": -7.6, "upper_mark_eV": -0.5}, "Sn 5p": {"electrons_per_atom": 1.3, "centre_eV": null, "lower_mark_eV": null, "upper_mark_eV": -2.9}, "Cl 3p": {"electrons_per_atom": 5.5, "centre_eV": -2.72, "lower_mark_eV": -4.4, "upper_mark_eV": -1.6}}, "shares_within_0.3_eV_of_the_valence_band_top_percent": {"Cl 3p": 64, "Sn 5s": 25, "Bi 6s": 7, "Bi 6p": 1, "Sn 5p": 1, "the rest": 3}, "shares_within_0.3_eV_of_the_conduction_band_bottom_percent": {"Bi 6p": 42, "Sn 5p": 32, "Cl 3p": 13, "the rest": 13}, "shares_of_the_highest_filled_state_percent": {"Cl 3p": 66, "Sn 5s": 24, "Bi 6s": 9, "the rest": 2}, "shares_of_the_lowest_empty_state_percent": {"Bi 6p": 42, "Sn 5p": 37, "Cl 3p": 9, "the rest": 12}}, "structure": {"cell": {"a": 6.914, "c": 12.287}, "sites": [["Na", "2c", "1/3", "2/3", 0.25], ["Bi", "2d", "2/3", "1/3", 0.25], ["Sn", "2b", 0, 0, 0], ["Cl", "12i", 0.0041, 0.3461, 0.6254]], "relaxed_in": "r²SCAN+rVV10", "starting_structure": "a calculated one from the Alexandria database"}, "ground_state": {"method": "r²SCAN+rVV10", "program": "our DFT code", "energy_above_hull_meV_per_atom": 28, "magnetic_order": "none"}, "notes_on_the_results": {"notes": ["Part of Bi 6p lies far down, among the s bands, which pull its lower mark down to −15.1 eV, and can pull its centre too, which comes out at −5.59 eV, so neither is given as a value.", "Part of Sn 5p lies far down, among the s bands, which pull its lower mark down to −15.1 eV, and can pull its centre too, which comes out at −5.41 eV, so neither is given as a value."]}, "run_times": {"this_property": ["Our DFT code, r²SCAN+rVV10 single point with density of states (18 atoms, 75 k-points, 500-point k-mesh for the density of states): 35 s on 16 vCPUs (Intel Xeon)."]}}